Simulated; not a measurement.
{"formula": "Y2MnRu3", "space_group": "R-3m", "property": "orbital make-up of the electronic states", "method": {"name": "r²SCAN, with Löwdin's projections of the states", "program": "our DFT code", "known_error": "In our tests on 61 crystals, our DFT code and VASP agreed within 0.05 eV on a centre and 1 point on a share nine times in ten, but another choice of orbitals often changes a share by 10 to 60% of itself, and typically moves a centre by 0.1 eV, or by 0.3 for an early metal's d and 0.7 for a metal's p."}, "notes": ["Our DFT code projects the states on free atoms' orbitals, made orthogonal by Löwdin's method, and our own script averages over energy, so counts and shares are approximate.", "A shell's centre is the mean energy of the middle 80% of its filled states, over all its element's atoms, and its marks are the means around their 10% and 90% points. Its count includes its share of the bonds, so a formally empty shell has one too.", "Energies are from the Fermi level, and states are counted down to −12 eV, or −17 for Y 4d. A shell may have gaps between its marks, so its centre is a mean and needn't be a level. Weight in a distant band can pull a mark far out, and the centre too.", "Densities of states are of both spins, and are converged to about 5%, except beside narrow peaks and in dips. Those at the Fermi level are averaged over about 0.1 eV, so beside a steep edge they take in its tail.", "The rest of the states lies in shells that aren't named, such as most elements' outer s, or in no orbital, as between the atoms. Most metals' empty p shells aren't projected on, so their neighbours' counts and shares take in part of that weight.", "The d shell of Y is wide enough to take in part of the neighbours' states, so its weight in the filled states and at the Fermi level can be too high.", "The remaining notes are on the crystal's structure and ground state.", "r²SCAN can give a metal moments that are too large, or that the real one lacks, and can choose the wrong order."], "values": {"filled_shells": {"Y 4d": {"electrons_per_atom": 2.1, "centre_eV": -2.1, "lower_mark_eV": -4.0, "upper_mark_eV": -0.4}, "Mn 3d": {"electrons_per_atom": 5.5, "centre_eV": -2.79, "lower_mark_eV": -4.0, "upper_mark_eV": -0.8}, "Ru 4d": {"electrons_per_atom": 7.4, "centre_eV": -2.27, "lower_mark_eV": -4.0, "upper_mark_eV": -0.5}}, "states_at_the_fermi_level_per_eV_per_atom": 0.78, "mean_states_per_eV_per_atom_in_ranges_from_the_fermi_level": {"−1.5 to 0 eV": 1.12, "−0.3 to 0 eV": 0.97, "0 to 0.3 eV": 0.7, "0 to 1.5 eV": 0.81}, "shares_at_the_fermi_level_percent": {"Ru 4d": 64, "Y 4d": 17, "Mn 3d": 9, "the rest": 10}, "states_at_the_fermi_level_per_eV_per_atom_of_its_element": {"Y 4d": 0.39, "Mn 3d": 0.41, "Ru 4d": 1.01}}, "structure": {"cell": {"a": 5.362, "c": 12.888}, "sites": [["Y", "6c", 0, 0, 0.3765], ["Mn", "3a", 0, 0, 0], ["Ru", "9d", 0.5, 0, 0.5]], "relaxed_in": "r²SCAN", "starting_structure": "a calculated one from the Alexandria database"}, "ground_state": {"method": "r²SCAN", "program": "our DFT code", "energy_above_hull_meV_per_atom": 0, "magnetic_order": "ferromagnetic"}, "notes_on_the_results": {"notes": ["Within 1.5 eV of the Fermi level the density of states, per eV and atom and averaged over about 0.1 eV, is highest (1.35) at −1.40 eV. Within 1.5 eV of the Fermi level it is lowest (0.62) at +0.45 eV."]}, "run_times": {"this_property": ["Our DFT code, r²SCAN single point with density of states (6 atoms, 8×8×8 k-mesh, 15×15×15 k-mesh for the density of states, spin-polarised): 28 s on 16 vCPUs (AMD EPYC)."]}}